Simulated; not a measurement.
{"formula": "LaZn2Sn2", "space_group": "I4/mmm", "property": "optical response and colour of a metal", "method": {"name": "r²SCAN", "program": "dft", "known_error": "In our tests on 21 metals, its reflectance near 633 nm missed the measured one by 4 percentage points in the median, but by 19 to 28 in copper, TiN and AuAl₂, and in an earlier test by 38 in VN."}, "notes": ["The spectrum is that of independent particles, without local fields or spin–orbit coupling. The free electrons' damping isn't calculated, but taken as 0.1 eV. The transitions between bands are smeared by 0.1 eV, and their lifetimes, which would smooth peaks and dips, are left out.", "A reflectance is a flat surface's at normal incidence, and the colour is that of its mirror reflection in daylight. They and ε are means over polarisations. The film is free-standing and has that mean ε, and the sunlight is AM1.5G. The sphere is far smaller than the wavelength, and a value for a range is a mean over photon energy. The dip is the lowest clear local minimum from 390 to 750 nm, and its place is only rough.", "r²SCAN misplaces the f levels of La, so the transitions from or to them are unreliable.", "The lowest plasmon is taken as the first energy at which ε₁ rises through zero with an ε₂ under 2, or under 5 if that zero is sharp. The strongest peak of energy loss can lie far higher. Over 8 eV ε₁ often grazes zero, so the plasmon can be many eV wide, and another zero could have counted. Its energy hasn't been tested against measurement."], "structure": {"cell": {"a": 4.468, "c": 11.963}, "sites": [["La", "2a", 0, 0, 0], ["Zn", "4d", 0, 0.5, 0.25], ["Sn", "4e", 0, 0, 0.3783]], "relaxed_in": "r²SCAN", "starting_structure": "a calculated one from the Alexandria database"}, "values": {"unscreened_plasma_energy_of_free_electrons_eV": 4.94, "least_unscreened_plasma_energy_over_polarisations_eV": 4.18, "polarisation_of_plasmon_and_onset": "along c", "lowest_plasmon_eV": 12.56, "interband_onset_eV": null, "reflectance_percent": {"450 nm": 58, "550 nm": 57, "633 nm": 56, "650 nm": 57}, "permittivity_at_633_nm": {"ε1": -0.33, "ε2": 21}, "dip_in_reflectance": {"wavelength_nm": 600, "reflectance_percent": 55}, "interband_ε2": {"0.5 eV": 36, "0.75 eV": 40, "1 eV": 24, "1.25 eV": 27, "1.5 eV": 37, "2 eV": 21, "3 eV": 19, "5 eV": 6.3}, "plasmonic_quality_−ε1/ε2_at_633_nm": 0.02, "colour_CIELAB": {"L*": 80, "a*": -1, "b*": -2, "C*": 2}, "sunlight_absorbed_by_an_opaque_piece_percent": 39, "daylight_through_a_10_nm_film_percent": 19, "width_of_hyperbolic_range_eV": 0.0, "absorption_of_a_small_sphere_in_water_um2_per_um3": {"400 to 700 nm": 12, "700 to 1350 nm": 4.2}, "mean_interband_ε2_from_800_to_2500_nm": 33}, "ground_state": {"method": "r²SCAN", "program": "dft", "energy_above_hull_meV_per_atom": 102, "magnetic_order": "none"}, "notes_on_the_results": {"notes": ["The free electrons' plasma energy is 4.94 eV (4.2 across c and 6.2 along c). The plasmon is given for light polarised along c, where the crystal conducts best. With the transitions between bands, the lowest plasmon lies at 12.56 eV, where that polarisation's ε₁ rises through zero and ε₂, with the free electrons' part, is 0.39.", "Up to 8 eV, the mean ε₂ of the transitions between bands has local peaks of 45 at 0.6 eV and 37 at 1.5 eV. For light polarised along c, the ε₂ of the transitions between bands is already over 1 at 0.3 eV, the lowest energy that is looked at, so no onset is given. A clear window, in which it stays under 1 just above the plasmon, is looked for only where the plasmon lies under 5 eV.", "At 633 nm, by axis, ε is 3.4 + 22i across c and −7.8 + 21i along c. Depending on the polarisation, it reflects 52% across c and 63% along c, a contrast of 10 points by the unrounded values.", "The absorption of a small sphere of it in water has no strong, clear peak between 0.5 and 5 eV, but rises to 69 μm² per μm³ by 5 eV. The sphere's plasmon needs ε₁ near −3.5 and a small ε₂.", "From 0.94 eV to 1.57 eV, ε₁ is negative for one polarisation and positive for another, and that is the widest of several such stretches. But to count as hyperbolic it has to be larger in size than ε₂ in both, and no such range is 0.05 eV wide. Within that stretch it comes nearest at 1.15 eV, where ε is 13 + 23i across c and −16 + 30i along c."]}, "run_times": {"this_property": ["r²SCAN single point with independent-particle optics (5 atoms, 512 k-points, 79 bands, k·p interpolation between the k-points): 57 s on 4 vCPUs (AMD EPYC)."]}}